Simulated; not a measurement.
{"formula": "Al3O3N", "space_group": "R-3m", "property": "point defect", "of": {"defect": "Cr on Al's site", "site": ["Al", "9d", 0.5, 0, 0.5]}, "method": {"name": "HSE06 supercell at one k-point, with the atoms held where r²SCAN left them after a search in PBEsol, and corrected for its size", "program": "VASP 6.6.1, with our DFT code for the band gap and the permittivities, and pydefect 0.10.1 for the correction", "known_error": "Twelve levels of V to Ni in five semiconductors, none an oxide or halide, lay 0.2 eV too near the valence band on average and up to 0.75."}, "notes": ["Only the nearest neighbours are listed, so longer bonds may be left out.", "The remaining notes are on the crystal's structure and ground state.", "The gap in r²SCAN is typically 20 to 30% too narrow, by our tests."], "caution": "Some of these results are doubtful; see the notes after them.", "values": {"host_band_gap_eV": 5.85, "stable_charges": [1, 0, -1], "transition_levels": [{"charges": "+1/0", "above_valence_band_eV": 1.06, "below_conduction_band_eV": 4.79}, {"charges": "0/-1", "above_valence_band_eV": 4.8, "below_conduction_band_eV": 1.05}]}, "structure": {"cell": {"a": 5.617, "c": 13.954}, "sites": [["Al", "3a", 0, 0, 0], ["Al", "6c", 0, 0, 0.3675], ["Al", "9d", 0.5, 0, 0.5], ["O", "18h", 0.1579, 0.8421, 0.0826], ["N", "6c", 0, 0, 0.2376]], "relaxed_in": "r²SCAN", "starting_structure": "a calculated one from the Materials Project"}, "ground_state": {"method": "r²SCAN", "program": "our DFT code", "energy_above_hull_meV_per_atom": 57, "magnetic_order": "none"}, "notes_on_the_results": {"notes": ["Charges from +3 to −3 were calculated, in a supercell of 84 atoms whose images lie 9.8 Å apart. There, at one mean-value k-point, away from Γ, VASP relaxed 42 defect structures with PBEsol, and then, with r²SCAN, the best at each charge that the defect held. A relaxation stops, often at its first step in the second functional, once it is predicted to gain under 4 meV more in the first or 8 meV in the second, and that gain is counted. One that runs out of steps may have up to 50 meV left. The size correction (after Kumagai and Oba) uses a static permittivity of 9.6 to 10.2 by axis. Of two sites it is on the one that is lowest at a charge of +3, by 1.54 eV in PBEsol. Its other charges were started only there, and on another site its levels may differ.", "VASP then ran HSE06 on six of the defect's structures and on the perfect cell, with the atoms held. Those are the states that were stable in r²SCAN or might become so, with any other spin that lay lowest in PBEsol but that neither of the two could hold, and the hybrid hasn't tested any other charge. The valence-band top is the perfect cell's highest level, moved by r²SCAN's step from its k-point to the true top, and the gap of 5.9 eV is HSE06's by our DFT code.", "As the Fermi level rises through the gap, the defect's charge goes from +1 to 0, then −1. (+1/0) lies 1.06 eV above the valence-band top and 4.79 eV below the conduction-band bottom. (0/−1) lies 4.80 eV above the valence-band top and 1.05 eV below the conduction-band bottom.", "Counting from the valence-band top, the study from r²SCAN's energies, in the same gap, has (+2/+1) at 0.28 eV; (+1/0) at 1.58 eV; (0/−1) at 5.18 eV.", "At a charge of +1, with two unpaired electrons and 90% of the atoms' spin on one Cr, it has 2 N at 1.90 Å and 4 O at 1.98 Å, where Al had 2 N at 1.90 Å and 4 O at 1.97 Å. At a charge of 0, with three unpaired electrons and 98% of the atoms' spin on one Cr, it has 2 N at 1.99 Å and 4 O at 2.01 Å, where Al had 2 N at 1.90 Å and 4 O at 1.97 Å. At a charge of −1, with four unpaired electrons and 97% of the atoms' spin on one Cr, it has 2 N at 2.03 Å and 4 O at 2.14 Å, where Al had 2 N at 1.90 Å and 4 O at 1.97 Å.", "In HSE06 some of the charge is in a band at a charge of +3 and −3, so those are left out.", "At a charge of +1 at least one starting structure didn't settle, or rearranged the whole cell, and is left out. It didn't settle on every site, so a lower one may have been missed. Where Cr has a partly filled d or f shell, its levels are less sure, since its structures and spins come from semilocal functionals, and a hybrid too can misplace such a shell.", "HSE06 often makes so wide a gap too narrow, by a few tenths of an eV or, in the widest, by over 2 eV, so levels may lie further from one edge or both than is given, and one just inside the true gap may be missed.", "Another form of this crystal is 4 meV per atom lower, so this one may be unstable to a distortion that this supercell can't hold."]}, "run_times": {"this_property": ["Our DFT code, r²SCAN single point (14 atoms, 4×4×4 k-mesh): 5 s on 4 vCPUs (AMD EPYC).", "Our DFT code, HSE06 single point (14 atoms, 50 k-points): 9 s on 16 vCPUs (AMD EPYC).", "Our DFT code, r²SCAN single point with band energies (14 atoms, 5×5×5 k-mesh, bands at 4 k-points): 9 s on 4 vCPUs (AMD EPYC).", "Our DFT code, r²SCAN DFPT Γ-point phonons, permittivity and Born charges with their ground state (14 atoms, 4×4×4 k-mesh, further k-points of its own for the field's response): 13 s on 16 vCPUs (AMD EPYC).", "pydefect, finite-size charge corrections, 49 runs: 2 to 9 s each on 4 vCPUs, summing to 3.0 min.", "Its runs, timed or not, include those on the perfect crystal, and the semilocal search for the defect's structures."]}}